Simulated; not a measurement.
{"formula": "Na3ReO5", "space_group": "P3_121", "property": "Bader charges", "method": {"name": "r²SCAN, with Bader's analysis of the density", "program": "our DFT code", "known_error": "In our tests on over 100 crystals, our DFT code's and VASP's mean charges of an element differed by 0.01 e in the median, and by about 0.3 e at most, in perchlorates, where our DFT code's match a calculation with all the electrons."}, "notes": ["Sites are numbered by element in the order of the structure's list, and are given only where an element's atoms differ by 0.05 e or more.", "A Bader charge is not an oxidation state: in a salt it's usually smaller, and in an alloy it also counts how the atoms share the space.", "Our own script averages the atoms' charges, and gives any maximum of the density on a bond between two like atoms of a non-metal or metalloid to those atoms.", "The values leave out spin–orbit coupling.", "The remaining notes are on the crystal's structure and ground state.", "A measured crystal that otherwise matches it is reported with a distortion to a lower symmetry, which the calculated one lacks.", "The gap in r²SCAN is typically 20 to 30% too narrow, by our tests."], "values": {"mean_charges_e": {"Na": 0.89, "Re": 2.99, "O": -1.13}, "charges_of_unlike_sites_e": {"O1": -1.08, "O2": -1.13, "O3": -1.16}, "mean_basin_volumes_Å3": {"Na": 8.4, "Re": 10.3, "O": 16.5}}, "structure": {"cell": {"a": 5.492, "c": 13.563}, "sites": [["Na", "3a", 0.2772, 0, "1/3"], ["Na", "6c", 0.0755, 0.3771, 0.9175], ["Re", "3b", 0.3773, 0, "5/6"], ["O", "3b", 0.7003, 0, "5/6"], ["O", "6c", 0.1605, 0.8372, 0.9405], ["O", "6c", 0.1675, 0.6609, 0.7705]], "relaxed_in": "r²SCAN", "starting_structure": "a measured one from the Crystallography Open Database"}, "ground_state": {"method": "r²SCAN", "program": "our DFT code", "energy_above_hull_meV_per_atom": 0, "magnetic_order": "none"}, "notes_on_the_results": {"notes": ["The remaining notes are on the crystal's structure and ground state.", "The crystal's relaxation began in space group P3_1 with 27 atoms in the primitive cell, and ended within 0.03 Å of the higher symmetry of space group P3_121."]}, "run_times": {"this_property": ["Our DFT code, r²SCAN single point with Bader charges (27 atoms, 147 k-points): 17 s on 16 vCPUs (AMD EPYC)."]}}